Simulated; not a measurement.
{"formula": "Sr5(PO4)3F", "space_group": "P6_3/m", "property": "barrier to an ion's migration", "of": {"ion": "F", "charge": -1, "mechanism": "interstitial", "path": "the easiest that leads in all three directions"}, "method": {"name": "r²SCAN in a supercell, on paths from nudged elastic bands in the learned potential PET-OMat", "program": "The DFT code, with UPET 0.3.1 and ASE 3.30 for the paths", "known_error": "For insulators' own interstitials we have compared only four barriers with measurements, and plain r²SCAN was 0.2 to 0.4 eV too low for F in three fluorites, and 0.06 for Ag in AgBr; the highest of those barriers is about 1.0 eV."}, "notes": ["The barrier is the least energy, above the lowest form of one isolated interstitial, at which the hops that were found join into one network in three directions. The energy to make the interstitial, its binding to other defects, and zero-point motion are left out.", "Each energy has its own size correction, for the strain between the defect and its periodic copies, which the potential finds in a cell of 252 atoms.", "Within one search, any second potential only recalculates the energies, with no atom moved, and its figures aren't given here.", "The search follows a limited number of forms and hops, and can miss a lower path.", "Fixed settings of the search for hops, unless a run says otherwise: BFGS relaxes the defect's forms to 0.015 eV/Å or for 150 steps, whichever comes first. Each hop is first relaxed halfway along, in up to 5 of the roomiest ways past the atoms in between. Only hops that may bear on a barrier, and a few more, get a band, by one of those ways. Another way gets one only if its middle lies below that band's top, so a lower way can be missed. A band starts with 5 to 9 images between its ends, and has springs of 1 eV/Å² and the improved tangent. FIRE moves it to 0.3 eV/Å or for 25 steps, and then, with its top image climbing and looser limits for the others, to 0.04 eV/Å or for 80 steps. A band that passes a resting place is split there. A top image that hasn't settled is then moved on its own, by BFGS. A hop is given up if its ends relax to other places, if over 0.12 eV/Å is left on its top image, or if an atom jumps over 2.2 Å between images. In a larger cell BFGS relaxes each form and saddle to 0.01 eV/Å or for 110 steps, with a saddle kept from moving along its unstable mode, or along its band if none is found. It counts as lost there if its fastest atom's distance to one of its 4 nearest neighbours changes by over 0.3 Å. Any band still running 120 minutes into the search is stopped, and so is any relaxation at 180 minutes.", "Fixed settings of the denser bands in PET-OMat: up to 12 hops that still have no saddle, and may decide the easiest path or the barrier that was asked for, get such bands from two starts, and keep the lower. Those have 7 to 35 images between their ends, whatever number the run has set, and springs of 5 eV/Å². FIRE moves them whole for up to 250 steps, and only then do their top images climb, by BFGS. They are given up 220 minutes into the search, and in this potential the search's other two limits on time are 180 minutes longer than usual.", "Fixed settings of DFT's correction of a hop: it takes up to 10 quasi-Newton steps, which start from the potential's force constants and move no atom over 0.2 Å. They end once the next is predicted to change the energy by under 0.02 eV, or 0.06 after the last that is allowed, and that change is added. A saddle whose first forces reach 0.15 eV/Å (rms) is also tested by a step off it, if any step is left.", "The remaining notes are on the crystal's structure and ground state.", "The gap in r²SCAN is typically 20 to 30% too narrow, by our tests."], "structure": {"cell": {"a": 9.725, "c": 7.299}, "sites": [["Sr", "4f", "1/3", "2/3", -0.0003], ["Sr", "6h", 0.0143, 0.2545, 0.25], ["P", "6h", 0.4001, 0.3679, 0.25], ["O", "6h", 0.1494, 0.6688, 0.25], ["O", "6h", 0.5362, 0.1197, 0.25], ["O", "12i", 0.0845, 0.3448, 0.5789], ["F", "2a", 0, 0, 0.25]], "relaxed_in": "r²SCAN", "starting_structure": "a measured one from the Crystallography Open Database"}, "values": {"barrier_in_all_three_directions_eV": 1.88, "hops_calculated_in_DFT": [{"between": "form E and form C", "length_Å": 2.0, "saddle_above_the_lowest_form_eV": 1.78}, {"between": "form C and form D", "length_Å": 2.21, "saddle_above_the_lowest_form_eV": 1.79}, {"between": "form B and form C", "atoms_move_by_Å": [2.83, 1.14], "saddle_above_the_lowest_form_eV": 1.82}, {"between": "form B and form C", "atoms_move_by_Å": [2.85, 1.14], "saddle_above_the_lowest_form_eV": 1.83}, {"between": "form C and form G", "length_Å": 2.99, "saddle_above_the_lowest_form_eV": 1.86}, {"between": "form E and form G", "length_Å": 2.96, "saddle_above_the_lowest_form_eV": 1.88}, {"between": "form D and form D", "length_Å": 0.89, "saddle_above_the_lowest_form_eV": 1.88}], "energy_above_the_lowest_form_eV": {"form B": 0.0, "form A": 0.03, "form G": 1.73, "form D": 1.79}, "neighbours_of_the_moving_ion": {"at_the_limiting_saddle": "2 Sr at 2.23 Å and 5 O at 2.50 to 2.70 Å", "nearest_other_atom_there": "P at 2.69 Å", "nearest_Sr_there_had_they_not_moved": "2.05 to 2.26 Å"}, "size_correction_in_the_barrier_eV": 0.09, "by_the_learned_potential_alone": {"barrier_in_all_three_directions_eV": 1.87, "energies_along_the_limiting_hop_without_size_correction_eV": [1.73, 1.75, 1.76, 1.81, 1.77, 1.73, 1.69], "limiting_hop_bows_by_Å": 0.6}}, "ground_state": {"method": "r²SCAN", "program": "dft", "energy_above_hull_meV_per_atom": 0, "magnetic_order": "none"}, "notes_on_the_results": {"notes": ["The supercell has 84 atoms and repeats every 9.7 Å, with the crystal's lattice held. The interstitial is made by adding F⁻, against a uniform background charge, so no polaron goes with it. PET-MAD was tried first, but didn't reach the saddle of a hop that might decide the barrier.", "The potential's own figures, the hops' lengths, the neighbours at the saddle and the size corrections come from structures that the learned potential PET-OMat relaxed and DFT didn't. The potential was trained on PBE, and has no notion of charge.", "As the potential relaxes it, without DFT, the interstitial can rest in several forms. Form A is spread out, with 3 F atoms off their sites in place of 2, whose sites span 3.65 Å. Form B, which is 0.01 eV lower, is a pair of F atoms 2.67 Å apart, in place of one on a site of F. Form C, which is 1.69 eV higher, is at (0.33, 0.20, 0.01), with 3 Sr at 2.32 to 2.60 Å, 6 O at 2.69 to 3.09 Å and 1 P at 2.78 Å (2 atoms of O have moved up to 2.2 Å). Form D, which is 1.77 eV higher, is at (0.01, 0.47, 0.04), with 3 Sr at 2.40 to 2.59 Å, 6 O at 2.43 to 2.81 Å and 2 P at 2.50 to 2.54 Å. Form E, which is 1.68 eV higher, is at (0.18, 0.49, 0.19), with 3 Sr at 2.21 to 2.55 Å and 3 O at 2.37 to 2.57 Å. Form G, which is 1.74 eV higher, is at (0.49, 0.11, 0.08), with 2 Sr at 2.24 Å, 5 O at 2.52 to 2.77 Å and 2 P at 2.70 to 2.82 Å (2 atoms of O have moved up to 1.2 Å). Form F is 1.74 eV higher, H is 2.17 eV higher and I is 2.58 eV higher.", "For the lowest interstitial, the limiting saddle, the other forms and 3 of the other saddles, DFT's energy is that of a structure which the potential relaxed and DFT didn't, since DFT's forces on it were already small.", "On the potential's interstitial and saddle, r²SCAN found forces of 0.04 eV/Å (rms), for which the change from relaxing, under 0.02 eV, was only estimated.", "Of 41 candidate hops, the potential has a finished band for 20. The search dropped 11 of the 41 beforehand, for lying over about 5 eV halfway or for sliding to another resting place. With no correction for the cell's size, it has the limiting hop's top at 1.81 eV. The lowest hops that this calculation left to the potential are one from form B to form A, of 0.91 Å along c, with its top at 0.01 eV; one from form E to form E, of 0.86 Å along c, at 1.76 eV; one from form E to form D, of 1.92 Å, at 1.80 eV. Those with no finished band include one from form G to form D, of 1.12 Å, whose roughly relaxed middle lies at 1.81 eV (though its saddle is probably over 1.93).", "The easiest path, which crosses the crystal along c, takes 0.02 eV, by a calculation that rests partly on structures which only the potential PET-MAD relaxed."]}, "run_times": {"this_property": ["The learned potential PET-MAD, relaxations and nudged elastic bands for an interstitial's hops, then single points of the smaller cell in PET-OMat (85 atoms, at least 18 paths, minima and saddles relaxed again with 253 atoms): 3.7 h on 16 vCPUs (AMD EPYC).", "The learned potential PET-OMat, relaxations and nudged elastic bands for an interstitial's hops, then single points of the smaller cell in PET-MAD (85 atoms, at least 20 paths, minima and saddles relaxed again with 253 atoms): 2.5 h on 16 vCPUs (AMD EPYC).", "The learned potential PET-OMat, finite-difference Hessian to precondition DFT's steps, 11 runs (85 atoms): 51 to 95 s each on 4 vCPUs (AMD EPYC), summing to 14 min.", "r²SCAN single point, 14 runs (85 atoms, 1 k-point, charged cell): 23 to 30 s each on 4 vCPUs (AMD EPYC), summing to 6.4 min.", "Together these used 101 vCPU-hours."]}}